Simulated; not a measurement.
{"formula": "Cs2Mg2BiSb", "space_group": "P4mm", "property": "spin–orbit splittings at the band edges", "method": {"name": "r²SCAN with spin–orbit coupling", "program": "dft", "known_error": "In our tests on 11 semiconductors with no atom heavier than tellurium, r²SCAN's split-off energies were typically 5% under the measured ones (in Carrier and Wei, arXiv:cond-mat/0403409), while its gaps are usually too narrow, and its spin splittings have had only one test against measurement (Sakano et al., arXiv:1205.3005)."}, "notes": ["The bands, and so the gap, were made self-consistent with spin–orbit coupling, with no atom moved.", "The remaining notes are on the crystal's structure and ground state.", "The ground state's two gaps alone don't show whether spin–orbit coupling has inverted the bands.", "Without spin–orbit coupling, the gap in r²SCAN+rVV10 of a compound of Pb, Bi or Po can be far wider than the real one, as it is in PbTe and Bi₂Te₃.", "With spin–orbit coupling a gap in r²SCAN+rVV10 is usually too narrow, unless the bands are inverted, so it needn't be nearer the real one than the gap without."], "caution": "Some of these results are doubtful; see the notes after them.", "structure": {"cell": {"a": 4.952, "c": 8.952}, "sites": [["Cs", "1a", 0, 0, 0], ["Cs", "1b", 0.5, 0.5, 0.2835], ["Mg", "2c", 0.5, 0, 0.6463], ["Bi", "1a", 0, 0, 0.46], ["Sb", "1b", 0.5, 0.5, 0.8235]], "relaxed_in": "r²SCAN+rVV10", "starting_structure": "a calculated one from the Open Quantum Materials Database"}, "values": {"r²SCAN_gap_without_the_coupling_eV": 1.09, "r²SCAN_gap_with_the_coupling_eV": 0.66, "valence_top_at": "Z", "conduction_bottom_at": "Γ", "valence_spin_splitting_meV": 0, "valence_spin_splitting_coefficient_α_eV_Å": "under 0.05", "conduction_spin_splitting_meV": 0, "conduction_spin_splitting_coefficient_α_eV_Å": "under 0.05"}, "ground_state": {"method": "r²SCAN+rVV10", "program": "dft", "energy_above_hull_meV_per_atom": 1, "magnetic_order": "none"}, "notes_on_the_results": {"notes": ["In so narrow a gap the coupling may have inverted the bands, which this calculation doesn't check.", "Without the coupling, neither edge is a threefold level that lies clear of the other bands, so no split-off energy is given.", "Spins at the valence edge: the band's two branches lie within 1 meV of each other. Near Z they have no splitting that is linear in k, or one with a coefficient under 0.05 eV Å. The fit gives about 0.011, which is too small to be resolved here.", "Spins at the conduction edge: the band's two branches lie within 1 meV of each other. Near Γ they have no splitting that is linear in k, or one with a coefficient under 0.05 eV Å. The fit gives about 0.014, which is too small to be resolved here."]}, "run_times": {"this_property": ["r²SCAN single point, 2 runs (6 atoms): 9 s (75 k-points) and 12 s (192 k-points) on 4 vCPUs (Intel Xeon).", "r²SCAN single point with band energies, 2 runs (6 atoms, 75 k-points): 8 s (bands at 12 k-points) and 22 s (bands at 46 k-points) on 4 vCPUs (Intel Xeon).", "r²SCAN+SOC single point with band energies (6 atoms, 75 k-points, with a search for the band edges over many further k-points): 9 s on 16 vCPUs (AMD EPYC).", "Together these used 5.8 vCPU-minutes."]}}